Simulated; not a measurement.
{"formula": "HfVAl6", "space_group": "P4/mmm", "property": "electric field gradients and quadrupole couplings", "method": {"name": "r²SCAN", "program": "dft", "known_error": "In our tests on 74 crystals, none a known magnet or with a U, 83 quadrupole couplings lay typically 10% from the measured ones, but small ones can be far off, and in four salts with nearly degenerate d orbitals Fe's Mössbauer splittings were mostly 1.6 to 3 times too large."}, "notes": ["The gradients are for atoms at rest. Vzz is the tensor's principal value of largest size. A coupling is the size of eQVzz/h, for the isotope's tabulated quadrupole moment Q (Stone, IAEA, INDC(NDS)-0833, 2021). A site's number counts its element's sites in the structure's order.", "Spin–orbit coupling is left out, which can move the gradients at and beside Hf. In our tests it moved some heavy elements' by next to nothing, and Bi's in Bi₂Se₃ by over half.", "The gradients are those of the magnetic state, whose order, uneven filling of the orbitals or slight distortion can give a site a gradient or an asymmetry that the structure's symmetry forbids. Where it makes a site's atoms differ, the largest is given. An NQR line leaves out the hyperfine field of that order, which would split it."], "caution": "Some of these results are doubtful; see the notes after them.", "values": {"sites": {"Hf": {"Vzz_1e21_V_per_m2": -7.76, "asymmetry": 0.0, "isotope": "177Hf", "quadrupole_coupling_size_MHz": 633, "highest_NQR_line_MHz": 136}, "V": {"Vzz_1e21_V_per_m2": -4.81, "asymmetry": 0.0, "isotope": "51V", "quadrupole_coupling_size_MHz": 6.04, "highest_NQR_line_MHz": 1.29}, "Al1": {"Vzz_1e21_V_per_m2": 3.01, "asymmetry": 0.0, "Vzz_axis": "along c", "isotope": "27Al", "quadrupole_coupling_size_MHz": 10.7, "highest_NQR_line_MHz": 3.21}, "Al2": {"Vzz_1e21_V_per_m2": 4.13, "asymmetry": 0.0, "Vzz_axis": "along c", "isotope": "27Al", "quadrupole_coupling_size_MHz": 14.6, "highest_NQR_line_MHz": 4.39}, "Al3": {"Vzz_1e21_V_per_m2": -1.05, "asymmetry": 0.15, "Vzz_axis": "along c", "isotope": "27Al", "quadrupole_coupling_size_MHz": 3.74, "highest_NQR_line_MHz": 1.12}}}, "structure": {"cell": {"a": 3.835, "c": 8.558}, "sites": [["Hf", "1a", 0, 0, 0], ["V", "1d", 0.5, 0.5, 0.5], ["Al", "1b", 0, 0, 0.5], ["Al", "1c", 0.5, 0.5, 0], ["Al", "4i", 0, 0.5, 0.261]], "relaxed_in": "r²SCAN", "starting_structure": "a guess, made by putting other elements into a structure that a learned potential had relaxed, and scaling its cell"}, "ground_state": {"method": "r²SCAN", "program": "dft", "energy_above_hull_meV_per_atom": 23, "magnetic_order": "ferromagnetic", "kind_of_order_is_decided_in_this_method": false}, "notes_on_the_results": {"notes": ["By Löwdin's projections, Al1's p orbital along the axis of Vzz holds 0.58 electrons, and the two across it 0.78 each on average; Al2's p orbital along the axis of Vzz holds 0.53 electrons, and the two across it 0.76 each on average; Al3's p orbital along the axis of Vzz holds 0.83 electrons, and the two across it 0.72 each on average. These counts move charge from anions to cations, so they compare only between sites with like neighbours, and to about 0.03 electron. In our tests such counts followed large changes of a gradient, but not always those of about 10%.", "At Hf and V, a coarser mesh of k-points may change the gradient by up to a quarter, or by 0.04 × 10²¹ V/m² where it is small.", "The remaining notes are on the crystal's structure and ground state.", "The magnetic order is undecided, since the lowest states are too close to rank with confidence. DFT often gives a metal weak moments that the real one lacks, so this one's may not be real."]}, "run_times": {"this_property": ["r²SCAN single point with electric field gradients, 2 runs (8 atoms, spin-polarised): 26 s (1,440 k-points) and 40 s (3,072 k-points) on 16 vCPUs (AMD EPYC).", "r²SCAN single point (8 atoms, 648 k-points, spin-polarised): 69 s on 4 vCPUs (AMD EPYC).", "Together these used 22 vCPU-minutes."]}}